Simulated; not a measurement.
{"step": "Al(CH2CHCH2)Cl2* → Al(CH2CHCH2)Cl* + Cl*", "face": "Ni₂Al₃(10-11)", "about": "Part of a network of reactions for the thermal atomic layer deposition of Ni2Al3 on itself. The slab was cut from the crystal at rev-vdW-DF2's lattice (a = 4.023, c = 4.895 Å), and is 8.5 Å thick, with its lowest 56% of atoms held and Al outermost. In rev-vdW-DF2 it had the lowest surface energy of 27 endings of 9 low-index faces that aren't polar, each in its smallest cell, at chemical potentials midway between those of the film's equilibria with its two neighbouring solids. In rev-vdW-DF2's tests of this slab with Cl, CO and an adatom, a finer k-mesh than the energies' moved an energy of adsorption by up to 0.01 eV (0.9%), a wider cell (where the site was the same) by 0.01 eV (0.9%), and more held layers by 0.04 eV (2.9%), where the percentages are of those energies' mean size.", "method": "Plane-wave PAW DFT in our DFT code. rev-vdW-DF2 made the structures and vibrations, from starts that learned potentials proposed, and r²SCAN+rVV10, optB88-vdW and RPBE are single points on those structures. optB88-vdW is close kin to rev-vdW-DF2, so their agreement shows little, and RPBE has no dispersion, so it binds large fragments too weakly. A star marks what is adsorbed. Each fragment is alone in its cell on a clean face, where a film that grows is crowded and rough. Energies are electronic, with no zero-point energy unless they say so. The slab is Al60Ni30, with its lowest 50 atoms held, in a cell of 1.21 nm² by 27.5 Å, with a dipole correction. Its k-mesh is 2×2 shifted for structures and 3×3 for energies, which are extrapolated from a Gaussian smearing of 0.2 eV. Each energy had a search for lower electronic states. rev-vdW-DF2's also tested for a magnet, and the other methods have spin only where it found one. Wavenumbers are with the slab held still, so by the reduced mass the stretch of a bond to one of its atoms is too low, by up to about half where that atom is much the lighter. Reactants and products are each at their lowest found, and apart, from runs that aren't among those timed here. Free molecules and solids were relaxed in rev-vdW-DF2 too, in cells and meshes of their own, and each method has one cutoff for them and the slab. Atoms count as bonded within 1.22 times the sum of their covalent radii plus 0.1 Å, and hollows of different stacking aren't told apart.", "search": "The learned potential PET-MAD began 18 scans and 40 guesses with the bonds half made, and refined the lowest, which it also tried at 24 other places. Another learned potential climbed from 32 copies of the lowest tops. DFT tried 2 of the lowest paths, and a lower one may exist. Moves between sites and conformers are taken to be faster than the step. One calculator jumped between all these structures, which is the likely cause of any warning on its trajectory's energy.", "known_errors": ["Against 15 barriers of small molecules on Ru, Rh, Ir and NiAl, derived from measurements (three are those of functionals that match molecular beams, one of them RPBE), the mean absolute error was 0.41 eV (46% of the mean size) in rev-vdW-DF2, 0.50 (55%) in r²SCAN+rVV10, 0.35 (39%) in optB88-vdW and 0.16 (18%) in RPBE. On average rev-vdW-DF2 put the 7 from the gas 0.56 eV (77%) too low, the 5 splittings on the surface 0.29 eV (31%) too low and the 3 recombinations 0.28 eV (22%) too high. In rev-vdW-DF2, 29 differences between them of over 0.2 eV (0.87 on average) were 58% off, and 86% had the right sign. So rev-vdW-DF2 missed our pass mark (0.2 eV and 25%, with differences under 50% off and 85% right in sign). RPBE met it. Trends between faces are barely tested. No measured case had a halogen, a precursor or a large ligand, or was on Mo or a silicide.", "In all 26 whole reactions that were checked against tabulated enthalpies (of metal halides, carbonyls and RuO₄), all four methods put the way from the gaseous precursor to the film too far uphill, by a mean 1.6 to 1.9 eV a molecule (47% to 57% of the mean size). Their spread doesn't show this error, and how it's shared among the steps is unknown.", "A random 162 steps were searched again on PET-MAD alone, about three times as hard and from another seed. In rev-vdW-DF2 its top was over 0.1 eV lower (about 14% of a typical barrier) in 24, and that much higher in 11. Only 10 of the lower ones were converged saddles that lead to the products, and those were at most 0.5 eV lower.", "As a test of the program alone, VASP made r²SCAN+rVV10 single points on the same structures for 1099 steps of smaller fragments without spin. Its barriers differed from our DFT code's by a mean 0.004 eV (0.6% of their mean size), and by at most 0.03."], "outcome": "The top is a saddle that was converged on DFT's forces, with a negative curvature along its mode. DFT relaxations from its two sides gave the structures before and after it. Those could stop at 0.05 eV/Å, so either may be a shelf and no true minimum.", "top_above_the_reactants_eV": {"rev-vdW-DF2": 0.07, "r²SCAN+rVV10": 0.09, "optB88-vdW": 0.06, "RPBE": 0.08, "range": "0.03 eV, of values near zero (0.03 eV without RPBE)"}, "top_above_the_free_molecule_eV": {"rev-vdW-DF2": -2.73, "r²SCAN+rVV10": -2.81, "optB88-vdW": -2.8, "RPBE": -1.52, "range": "1.29 eV, 52% of their mean size (0.08 eV without RPBE)", "signs": "agree"}, "reaction_energy_eV": {"rev-vdW-DF2": -0.4, "r²SCAN+rVV10": -0.48, "optB88-vdW": -0.37, "RPBE": -0.51, "range": "0.14 eV, 32% of their mean size (0.11 eV without RPBE)", "signs": "agree"}, "rates": {"about": "By transition-state theory, at kT/h over the highest in free energy of the top and the two sides, with no tunnelling, diffusion or count of equivalent paths. Where two fragments meet, a constant is per site, and is to be multiplied by both coverages. The adsorbate's atoms vibrate harmonically on a rigid slab, with imaginary modes and those under 50 cm⁻¹ raised to that, which understates the entropy of what is loosely bound.", "°C": [200, 300, 400], "forward": {"rev-vdW-DF2_zero_point_change_to_the_top_eV": -0.01, "rev-vdW-DF2_prefactor_over_the_top_at_300_°C_per_s": "3.8e+12", "log10_rate_constant_per_s": {"rev-vdW-DF2": [12.0, 12.1, 12.2], "r²SCAN+rVV10": [11.7, 11.9, 12.0], "optB88-vdW": [12.0, 12.1, 12.2], "RPBE": [11.8, 12.0, 12.1], "range": [0.3, 0.2, 0.2], "range_without_RPBE": [0.3, 0.2, 0.2]}}, "backward": {"rev-vdW-DF2_zero_point_change_to_the_top_eV": -0.01, "rev-vdW-DF2_prefactor_over_the_top_at_300_°C_per_s": "3.3e+12", "log10_rate_constant_per_s": {"rev-vdW-DF2": [7.6, 8.4, 9.1], "r²SCAN+rVV10": [6.5, 7.6, 8.3], "optB88-vdW": [8.1, 8.8, 9.4], "RPBE": [6.4, 7.4, 8.2], "range": [1.7, 1.4, 1.2], "range_without_RPBE": [1.6, 1.2, 1.1]}}, "from_the_gas": {"about": "Of an ideal gas that is trapped at every collision, and then either leaves or takes this step, on 15 sites a nm².", "collisions_per_site_and_s_at_10_Pa": [6900.0, 6200.0, 5700.0], "log10_chance_per_collision": {"rev-vdW-DF2": [0.0, 0.0, 0.0], "r²SCAN+rVV10": [0.0, 0.0, 0.0], "optB88-vdW": [0.0, 0.0, 0.0], "RPBE": [0.0, 0.0, 0.0], "range": [0.0, 0.0, 0.0], "range_without_RPBE": [0.0, 0.0, 0.0]}}}, "in_rev-vdW-DF2": {"apart": {"Al(CH2CHCH2)Cl2*": "Al to 2 Al; C to 1 Al (×2); Cl to 1 Al (×2)", "Al(CH2CHCH2)Cl*": "Al to 4 Al; C to 1 Al (×2); Cl to 1 Al", "Cl*": "Cl to 2 Al"}, "along_the_path": {"before": {"eV_against_the_top_on_the_structures_mesh": -0.06, "parting_Al1–Cl11_Å": 2.38, "bonded": "Al to 2 Al; C to 1 Al (×2); Cl to 1 Al (×2)"}, "top": {"eV_against_the_top_on_the_structures_mesh": 0.0, "parting_Al1–Cl11_Å": 2.92, "bonded": "Al to 2 Al; C to 1 Al (×2); Cl to 1 Al (×2)"}, "after": {"eV_against_the_top_on_the_structures_mesh": -0.24, "parting_Al1–Cl11_Å": 4.55, "bonded": "Al to 4 Al; C to 1 Al (×2); Cl to 1 Al (×2)"}}, "at_the_top": {"bonds_to_the_slab_Å": {"Al1–Al(s)": [2.51, 3.0], "C2–Al(s)": [2.04], "C5–Al(s)": [2.07], "Cl10–Al(s)": [2.42], "Cl11–Al(s)": [2.28]}, "own_bonds_Å": {"C2–C5": 1.54, "Al1–C7": 1.98, "C5–C7": 1.55, "Al1–Cl10": 2.33}, "bader_charge_e": -2.62, "bader_charges_e": {"Al1": 1.06, "C2": -0.63, "C5": -0.58, "C7": -0.66, "Cl10": -0.89, "Cl11": -0.85}, "work_function_eV": {"clean": 3.87, "with_it": 4.2}, "largest_move_of_a_slab_atom_Å": 0.39, "wavenumbers_cm-1": "71i 59 75 86 118 140 149 157 223 235 245 322 339 412 527 578 601 641 828 908 971 997 1026 1102 1129 1215 1362 1372 2830 2841 2914 2919 2966", "structure_Å": "Al1 0.00 0.00 2.24; C2 2.25 2.76 2.14; H3 2.68 3.38 2.94; H4 2.67 1.74 2.30; C5 0.71 2.68 2.23; H6 0.33 3.69 2.48; C7 0.20 1.67 3.28; H8 0.86 1.63 4.17; H9 -0.82 1.93 3.64; Cl10 -2.05 -1.09 2.49; Cl11 1.12 -2.68 2.41; Al(s) 0.71 -0.14 -0.16; Al(s) -1.94 -0.79 0.10; Al(s) 2.83 3.28 0.26; Al(s) 0.05 2.53 0.27; Al(s) 1.45 -2.78 0.16"}}, "notes": ["No barrier was sought between the gas and its adsorbed state."], "run_times": ["a search for a fragment's poses with the learned potential PET-MAD (101 atoms): 1,325 s on 16 vCPUs (Intel Xeon).", "a search for a step's saddles with the learned potential PET-MAD (101 atoms): 798 s on 16 vCPUs (AMD EPYC).", "rev-vdW-DF2 search for a saddle and its ends in our DFT code, with the learned potential PET-MAD choosing the steps (101 atoms): 509 s on 16 vCPUs (AMD EPYC).", "rev-vdW-DF2 relaxation of a slab in our DFT code (90 atoms): 31 s on 16 vCPUs (AMD EPYC).", "rev-vdW-DF2 single point on a slab in our DFT code, with a search for lower electronic states, 3 runs (90 to 101 atoms): 22 to 587 s each on 16 vCPUs (AMD EPYC, Intel Xeon).", "r²SCAN+rVV10 single point on a slab in our DFT code, with a search for lower electronic states, 2 runs (90 to 101 atoms): 209 to 331 s each on 16 vCPUs (Intel Xeon).", "optB88-vdW single point on a slab in our DFT code, with a search for lower electronic states, 2 runs (90 to 101 atoms): 54 to 123 s each on 16 vCPUs (AMD EPYC, Intel Xeon).", "RPBE single point on a slab in our DFT code, with a search for lower electronic states, 2 runs (90 to 101 atoms): 34 to 205 s each on 16 vCPUs (AMD EPYC, Intel Xeon).", "searches for saddles and their ends with a learned potential, and not DFT (101 atoms): 30 s on one shared H100.", "rev-vdW-DF2 force constants of an adsorbate by finite differences in our DFT code, 2 runs (101 atoms): 484 to 532 s each on 16 vCPUs (AMD EPYC)."]}